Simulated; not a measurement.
{"material": "amorphous Si₀.₇Y₀.₃O₁.₈₅ on InGaAs₂", "family": "amorphous insulators on silicon, germanium and other cubic channels", "design": {"channel": "InGaAs2", "host": "Si", "guest": "Y", "share": 0.3, "nitrogen": 0}, "what": "band alignment of amorphous Si₀.₇Y₀.₃O₁.₈₅ and InGaAs₂(001), as the mean of 10 stacks", "method": "A stack is periodic, with two abrupt interfaces on InGaAs₂(001), and has no native oxide, interlayer, hydrogen or fixed charge. Both of the channel's faces end in Ga and In. The insulator has just enough extra anions to take the electrons of the faces' cut bonds. The channel is an unstrained, ordered cell of eight atoms, and not a random alloy. The insulator was melted and quenched between the faces by the learned potential PET-MAD, with every mass set to 25 u, under restraints that keep the channel whole, its back bonds free of anions, the anions apart and the film unpolarised. Then r²SCAN relaxed it for up to about eight steps at one k-point, with the channel's inner planes held, and lined up the two sides by the potentials at their atoms. The insulator's edges are medians over 6 cells of the glass alone, which PET-MAD quenched and r²SCAN relaxed. They are from PBE0 with 1/ε∞ of exact exchange, in one snapshot of PET-MAD's zero-point and 300 K vibrations. The channel's edges are HSE06's at r²SCAN's lattice, with the valence edge raised as spin–orbit coupling raises r²SCAN's. The code is our DFT code, but for the channel's lattice and spin–orbit shift and the glass's ε∞, which are VASP's. The optical permittivity is from r²SCAN in VASP.", "check_against_measurements": {"summary": "This method failed its check, against internal photoemission from one group on 12 channels and photoemission from seven groups on silicon. Between channels, a change in the insulator's conduction edge over the channel's valence edge was 0.68 eV off (root mean square), where 0.5 was allowed and predicting no change gives 0.70. A change of insulator was 0.69 eV off for electrons, against 0.64, and 0.87 for holes, against 0.92. Without silica, both were about twice as far off as predicting no change. Against internal photoemission, the conduction edges of insulators other than silica lay 0.5 eV too low on silicon, on average, and 0.5 eV too high on germanium. Barriers for holes were 0.7 eV too high on average, and Al₂O₃'s and HfO₂'s on silicon 0.9 to 2.3 eV too high. Nine of the alloy channels weren't compared, SiGe among them. The channel's gap, which the barrier for electrons subtracts, is unchecked, as are the density, the permittivity and the bonds.", "properties": {}}, "caveats": ["The potential feels no long-range field, and it sets where the ions near the interface end up, and so the interface's dipole. Melting eight pairs again in r²SCAN moved their mean barriers by up to 0.7 eV, and the standard errors leave that out.", "A stack has a gap if r²SCAN gives it over 0.3 eV at its one k-point. The others are averaged in, and the mean is unsound if they are the majority.", "By our own rule, a cell is partly crystallised if its cations' strongest Bragg peak is over half a perfect crystal's. Glassy ones have 0.15 to 0.4 of it, and some lie between.", "The hybrid's gaps of these glasses can miss those of real films by about 2 eV either way. Silica's is 9.9 eV against a measured 8.9 (Afanas'ev and Stesmans, 2000)."], "percent_of_stacks_with_a_gap": 100.0, "channel_gap_ev": 0.52, "values": {"electron_barrier_ev": 3.739, "hole_barrier_ev": 3.553, "insulator_gap_ev": 7.812, "density_g_cm3": 3.134, "optical_permittivity": 2.604}, "standard_errors_of_sampling": {"electron_barrier_ev": 0.11, "hole_barrier_ev": 0.088, "insulator_gap_ev": 0.133, "density_g_cm3": 0.021, "optical_permittivity": 0.009}, "standard_deviation_between_stacks_ev": 0.208, "with_the_glass_edges_from": {"r2scan": {"electron_barrier_ev": 2.822, "hole_barrier_ev": 1.705}, "hse06": {"electron_barrier_ev": 3.094, "hole_barrier_ev": 2.53}, "dielectric_dependent_pbe0_at_rest": {"electron_barrier_ev": 3.876, "hole_barrier_ev": 3.816}}, "partly_crystallised_but_counted_with_the_rest": {"stacks": "0 of 10", "cells_of_the_glass": "0 of 6"}, "definitions": "The barrier for holes is the channel's valence edge less the insulator's, and that for electrons is the insulator's conduction edge less the channel's. By our own rule, the glass's valence edge passes over one filled level for every 20 anions, which in oxides usually puts it 0.2 to 0.7 eV under the highest, and with nitrogen can put it further. Its conduction edge passes over up to as many empty levels that are spread over fewer than ten atoms.", "run_times": ["r²SCAN and HSE06 on the channel's crystal in our DFT code (8 atoms): 279 s on 16 vCPUs (AMD EPYC).", "melt, quench and vibrations of the glass with PET-MAD, 6 runs (114 atoms): 1,018 to 1,078 s each on 4 vCPUs (Intel Xeon).", "r²SCAN relaxation of the glass in our DFT code, 6 runs (114 atoms): 362 to 572 s each on 16 vCPUs (AMD EPYC, Intel Xeon).", "levels of the glass in our DFT code, once with HSE06 and twice with dielectric-dependent PBE0, 6 runs (114 atoms): 192 to 746 s each on 16 vCPUs (AMD EPYC, Intel Xeon).", "melt and quench of the insulator on the channel with PET-MAD, 10 runs (251 atoms): 561 to 1,678 s each on 16 vCPUs (AMD EPYC, Intel Xeon).", "r²SCAN relaxation of the stack in our DFT code, 10 runs (251 atoms): 242 to 694 s each on 16 vCPUs (AMD EPYC, Intel Xeon)."]}